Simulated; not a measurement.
{"material": "Si₀.₉₆₈₇₅Sn₀.₀₃₁₂₅/Si₀.₅₆₂₅Ge₀.₄₃₇₅ on Si₀.₅Ge₀.₅(110)", "family": "junctions of silicon, germanium and tin", "design": {"substrate": "Si0.5Ge0.5", "face": "110", "first": "Si0.96875Sn0.03125", "second": "Si0.5625Ge0.4375"}, "junction": "Si₀.₉₆₈₇₅Sn₀.₀₃₁₂₅/Si₀.₅₆₂₅Ge₀.₄₃₇₅ on Si₀.₅Ge₀.₅(110)", "substrate": "Si0.5Ge0.5", "face": "110", "method": "VASP. Each layer is strained to the substrate's lattice and relaxed in r²SCAN+rVV10. Its band edges are HSE06's, plus the shift that spin–orbit coupling gives the valence edge in r²SCAN. A superlattice of the two, relaxed in r²SCAN, lines them up. An alloy's conduction edge is the centre of its lowest unfolded valley. Its valence edge comes from the centre of its cell's three top levels, split again by the standard three-band formula, with its parents' calculated splitting under this strain and the cell's own strength of spin–orbit coupling.", "check_against_measurements": {"summary": "Against 19 measured junctions on (001), the barrier for holes missed by 0.10 eV on average, which passed narrowly. Most were measured by only one laboratory each, 17 have pure silicon as one side, and only three differ in tin, by up to 10%. The four barriers for electrons all join silicon to alloys with at most 35% germanium, so those in germanium-rich or tin alloys are unchecked, as are junctions of germanium with its tin alloys, the (110) face and the gaps.", "properties": {"barrier for holes": {"bar": "met", "least_change_taken_as_resolved": "0.2 eV"}, "barrier for electrons": {"bar": "missed, with only four measured junctions against the six needed, though those were 0.05 eV off on average", "least_change_taken_as_resolved": "0.2 eV"}}}, "limits": "The atoms are at rest and the interfaces abrupt. Each layer is taken as coherent and uniform, whether or not it could be grown so. This method's gaps are mostly too small, by up to about 0.3 eV in cubic III–V compounds, 0.5 in cubic II–VI ones and 0.9 in ZnO, so it can close a narrow gap that is really open. Against the centre of the top levels in cells of 256 atoms, in r²SCAN without spin–orbit coupling, an alloy's valence edge was mostly within 0.04 eV, but up to 0.12 too low in alloys of very unlike anions, whose highest, partly localised level lay up to 0.18 above it. The small cell also mixes the valleys, so the conduction edge can lie 0.3 eV above the cell's lowest level, and is then uncertain by about 0.1.", "definition": "A barrier is the step in energy that a carrier meets in passing from the first layer into the second, as the mean of the superlattice's two interfaces. For electrons it is the second layer's conduction edge less the first's, and for holes the first layer's valence edge less the second's.", "barriers_eV": {"HSE06": {"electrons": 0.232, "holes": -0.153}, "HSE06 with spin–orbit coupling": {"electrons": 0.232, "holes": -0.189}}, "alignment_as_calculated": "of type II, with electrons in the first layer and holes in the second, whose edges lie 0.77 eV apart, though its smaller barrier is near enough to zero for the method's error to change the type", "first_layer": {"material": "Si0.96875Sn0.03125", "cell": "one special quasirandom structure of 32 atoms", "unstrained_a_by_Vegards_law_A": 5.466, "mean_strain_in_plane_percent": 1.37, "strain_along_growth_axis_percent": -0.67, "mean_tensile_stress_in_plane_GPa": 2.9, "mean_bond_lengths_A": {"Si–Si": 2.374, "Si–Sn": 2.533}, "band_gap_eV": {"HSE06": 0.972, "HSE06 with spin–orbit coupling": 0.963}, "HSE06_valleys_above_conduction_edge_eV": {"Δ": [0.0, 0.0, 0.04], "X": [0.12, 0.12, 0.06], "L": [0.8, 0.8, 1.01, 1.01], "Γ": [1.94]}, "splitting_of_top_two_valence_bands_from_its_parents_under_this_strain_eV": 0.151, "small_cells_own_highest_level_above_the_valence_edge_eV": 0.021, "structure_before_relaxing": {"cell_A": [[7.836, 0.0, 0.0], [0.0, 11.082, 0.0], [0.0, 0.0, 7.667]], "symbols": ["Si", "Si", "Si", "Si", "Si", "Si", "Si", "Si", "Si", "Si", "Si", "Si", "Si", "Si", "Si", "Si", "Si", "Si", "Si", "Si", "Si", "Si", "Si", "Si", "Si", "Si", "Si", "Si", "Si", "Sn", "Si", "Si"], "positions_A": [[0.0, 0.0, 0.958], [0.0, 1.385, 2.875], [1.959, 2.77, 2.875], [1.959, 4.156, 0.958], [0.0, 0.0, 4.792], [0.0, 1.385, 6.709], [1.959, 2.77, 6.709], [1.959, 4.156, 4.792], [0.0, 5.541, 0.958], [0.0, 6.926, 2.875], [1.959, 8.312, 2.875], [1.959, 9.697, 0.958], [0.0, 5.541, 4.792], [0.0, 6.926, 6.709], [1.959, 8.312, 6.709], [1.959, 9.697, 4.792], [3.918, 0.0, 0.958], [3.918, 1.385, 2.875], [5.877, 2.77, 2.875], [5.877, 4.156, 0.958], [3.918, 0.0, 4.792], [3.918, 1.385, 6.709], [5.877, 2.77, 6.709], [5.877, 4.156, 4.792], [3.918, 5.541, 0.958], [3.918, 6.926, 2.875], [5.877, 8.312, 2.875], [5.877, 9.697, 0.958], [3.918, 5.541, 4.792], [3.918, 6.926, 6.709], [5.877, 8.312, 6.709], [5.877, 9.697, 4.792]]}, "structure_after_relaxing": {"cell_A": [[7.836, 0.0, 0.0], [0.0, 11.082, 0.0], [0.0, 0.0, 7.678]], "symbols": ["Si", "Si", "Si", "Si", "Si", "Si", "Si", "Si", "Si", "Si", "Si", "Si", "Si", "Si", "Si", "Si", "Si", "Si", "Si", "Si", "Si", "Si", "Si", "Si", "Si", "Si", "Si", "Si", "Si", "Sn", "Si", "Si"], "positions_A": [[0.0, 0.021, 0.981], [-0.0, 1.395, 2.879], [1.94, 2.737, 2.879], [1.941, 4.134, 0.978], [-0.0, 0.021, 4.778], [0.0, 1.392, 6.718], [1.959, 2.762, 6.718], [1.941, 4.134, 4.781], [0.0, 5.538, 0.962], [0.0, 6.933, 2.879], [1.958, 8.3, 2.879], [1.939, 9.731, 0.98], [-0.0, 5.538, 4.796], [-0.0, 6.94, 6.718], [1.843, 8.405, 6.718], [1.939, 9.731, 4.779], [3.918, -0.005, 0.96], [3.918, 1.389, 2.879], [5.896, 2.737, 2.879], [5.895, 4.134, 0.978], [3.918, -0.005, 4.799], [3.918, 1.391, 6.718], [5.877, 2.762, 6.718], [5.895, 4.134, 4.781], [3.918, 5.434, 1.07], [3.918, 6.92, 2.879], [5.879, 8.3, 2.879], [5.897, 9.731, 0.98], [3.918, 5.434, 4.689], [3.918, 6.941, 6.718], [5.993, 8.405, 6.718], [5.897, 9.731, 4.779]]}}, "second_layer": {"material": "Si0.5625Ge0.4375", "cell": "one special quasirandom structure of 32 atoms", "unstrained_a_by_Vegards_law_A": 5.527, "mean_strain_in_plane_percent": 0.25, "strain_along_growth_axis_percent": -0.32, "mean_tensile_stress_in_plane_GPa": 0.8, "mean_bond_lengths_A": {"Ge–Ge": 2.44, "Si–Ge": 2.4, "Si–Si": 2.361}, "band_gap_eV": {"HSE06": 1.05, "HSE06 with spin–orbit coupling": 1.005}, "HSE06_valleys_above_conduction_edge_eV": {"Δ": [0.0, 0.0, 0.0], "X": [0.12, 0.13, 0.12], "L": [0.46, 0.45, 0.53, 0.51], "Γ": [1.57]}, "splitting_of_top_two_valence_bands_from_its_parents_under_this_strain_eV": 0.022, "small_cells_own_highest_level_above_the_valence_edge_eV": 0.025, "structure_before_relaxing": {"cell_A": [[7.836, 0.0, 0.0], [0.0, 11.082, 0.0], [0.0, 0.0, 7.804]], "symbols": ["Si", "Si", "Ge", "Si", "Si", "Si", "Si", "Si", "Si", "Si", "Ge", "Si", "Si", "Ge", "Si", "Ge", "Ge", "Si", "Si", "Si", "Ge", "Ge", "Si", "Ge", "Ge", "Ge", "Si", "Ge", "Ge", "Ge", "Si", "Ge"], "positions_A": [[0.0, 0.0, 0.976], [0.0, 1.385, 2.927], [1.959, 2.77, 2.927], [1.959, 4.156, 0.976], [0.0, 0.0, 4.878], [0.0, 1.385, 6.829], [1.959, 2.77, 6.829], [1.959, 4.156, 4.878], [0.0, 5.541, 0.976], [0.0, 6.926, 2.927], [1.959, 8.312, 2.927], [1.959, 9.697, 0.976], [0.0, 5.541, 4.878], [0.0, 6.926, 6.829], [1.959, 8.312, 6.829], [1.959, 9.697, 4.878], [3.918, 0.0, 0.976], [3.918, 1.385, 2.927], [5.877, 2.77, 2.927], [5.877, 4.156, 0.976], [3.918, 0.0, 4.878], [3.918, 1.385, 6.829], [5.877, 2.77, 6.829], [5.877, 4.156, 4.878], [3.918, 5.541, 0.976], [3.918, 6.926, 2.927], [5.877, 8.312, 2.927], [5.877, 9.697, 0.976], [3.918, 5.541, 4.878], [3.918, 6.926, 6.829], [5.877, 8.312, 6.829], [5.877, 9.697, 4.878]]}, "structure_after_relaxing": {"cell_A": [[7.836, 0.0, 0.0], [0.0, 11.082, 0.0], [0.0, 0.0, 7.791]], "symbols": ["Si", "Si", "Ge", "Si", "Si", "Si", "Si", "Si", "Si", "Si", "Ge", "Si", "Si", "Ge", "Si", "Ge", "Ge", "Si", "Si", "Si", "Ge", "Ge", "Si", "Ge", "Ge", "Ge", "Si", "Ge", "Ge", "Ge", "Si", "Ge"], "positions_A": [[0.02, 0.023, 0.967], [-0.017, 1.366, 2.914], [1.944, 2.768, 2.921], [1.922, 4.152, 0.958], [-0.007, 0.049, 4.875], [0.002, 1.393, 6.824], [1.913, 2.797, 6.818], [1.921, 4.154, 4.886], [-0.006, 5.512, 0.995], [-0.017, 6.884, 2.915], [1.914, 8.309, 2.892], [1.922, 9.716, 0.956], [0.02, 5.538, 4.849], [0.003, 6.912, 6.825], [1.942, 8.337, 6.845], [1.923, 9.719, 4.888], [3.896, -0.003, 0.995], [3.935, 1.417, 2.912], [5.892, 2.74, 2.892], [5.915, 4.125, 0.977], [3.928, 0.026, 4.847], [3.915, 1.45, 6.825], [5.921, 2.769, 6.845], [5.915, 4.125, 4.866], [3.925, 5.484, 0.966], [3.937, 6.937, 2.914], [5.921, 8.282, 2.921], [5.916, 9.687, 0.977], [3.895, 5.513, 4.879], [3.914, 6.969, 6.827], [5.893, 8.309, 6.818], [5.917, 9.687, 4.866]]}}, "superlattice_before_relaxing": {"cell_A": [[7.836, 0.0, 0.0], [0.0, 11.082, 0.0], [0.0, 0.0, 30.938]], "symbols": ["Si", "Si", "Si", "Si", "Si", "Si", "Si", "Si", "Si", "Si", "Si", "Si", "Si", "Si", "Si", "Si", "Si", "Si", "Si", "Si", "Si", "Si", "Si", "Si", "Si", "Si", "Si", "Si", "Si", "Sn", "Si", "Si", "Si", "Si", "Si", "Si", "Si", "Si", "Si", "Si", "Si", "Si", "Si", "Si", "Si", "Si", "Si", "Si", "Si", "Si", "Si", "Si", "Si", "Si", "Si", "Si", "Si", "Si", "Si", "Si", "Si", "Sn", "Si", "Si", "Si", "Si", "Ge", "Si", "Si", "Si", "Si", "Si", "Si", "Si", "Ge", "Si", "Si", "Ge", "Si", "Ge", "Ge", "Si", "Si", "Si", "Ge", "Ge", "Si", "Ge", "Ge", "Ge", "Si", "Ge", "Ge", "Ge", "Si", "Ge", "Si", "Si", "Ge", "Si", "Si", "Si", "Si", "Si", "Si", "Si", "Ge", "Si", "Si", "Ge", "Si", "Ge", "Ge", "Si", "Si", "Si", "Ge", "Ge", "Si", "Ge", "Ge", "Ge", "Si", "Ge", "Ge", "Ge", "Si", "Ge"], "positions_A": [[0.0, 0.021, 0.981], [0.0, 1.395, 2.879], [1.94, 2.737, 2.879], [1.941, 4.134, 0.978], [0.0, 0.021, 4.778], [0.0, 1.392, 6.718], [1.959, 2.762, 6.718], [1.941, 4.134, 4.781], [0.0, 5.538, 0.962], [0.0, 6.933, 2.879], [1.958, 8.3, 2.879], [1.939, 9.731, 0.98], [0.0, 5.538, 4.796], [0.0, 6.94, 6.718], [1.843, 8.405, 6.718], [1.939, 9.731, 4.779], [3.918, 11.077, 0.96], [3.918, 1.389, 2.879], [5.896, 2.737, 2.879], [5.895, 4.134, 0.978], [3.918, 11.077, 4.799], [3.918, 1.391, 6.718], [5.877, 2.762, 6.718], [5.895, 4.134, 4.781], [3.918, 5.434, 1.07], [3.918, 6.92, 2.879], [5.879, 8.3, 2.879], [5.897, 9.731, 0.98], [3.918, 5.434, 4.689], [3.918, 6.941, 6.718], [5.993, 8.405, 6.718], [5.897, 9.731, 4.779], [0.0, 0.021, 8.659], [0.0, 1.395, 10.557], [1.94, 2.737, 10.557], [1.941, 4.134, 8.656], [0.0, 0.021, 12.456], [0.0, 1.392, 14.396], [1.959, 2.762, 14.396], [1.941, 4.134, 12.459], [0.0, 5.538, 8.64], [0.0, 6.933, 10.557], [1.958, 8.3, 10.557], [1.939, 9.731, 8.658], [0.0, 5.538, 12.474], [0.0, 6.94, 14.396], [1.843, 8.405, 14.396], [1.939, 9.731, 12.457], [3.918, 11.077, 8.638], [3.918, 1.389, 10.557], [5.896, 2.737, 10.557], [5.895, 4.134, 8.656], [3.918, 11.077, 12.477], [3.918, 1.391, 14.396], [5.877, 2.762, 14.396], [5.895, 4.134, 12.459], [3.918, 5.434, 8.748], [3.918, 6.92, 10.557], [5.879, 8.3, 10.557], [5.897, 9.731, 8.658], [3.918, 5.434, 12.367], [3.918, 6.941, 14.396], [5.993, 8.405, 14.396], [5.897, 9.731, 12.457], [0.02, 0.023, 16.323], [7.819, 1.366, 18.27], [1.944, 2.768, 18.278], [1.922, 4.152, 16.314], [7.829, 0.049, 20.231], [0.002, 1.393, 22.18], [1.913, 2.797, 22.174], [1.921, 4.154, 20.242], [7.83, 5.512, 16.351], [7.819, 6.884, 18.271], [1.914, 8.309, 18.248], [1.922, 9.716, 16.312], [0.02, 5.538, 20.205], [0.003, 6.912, 22.181], [1.942, 8.337, 22.201], [1.923, 9.719, 20.244], [3.896, 11.079, 16.351], [3.935, 1.417, 18.268], [5.892, 2.74, 18.248], [5.915, 4.125, 16.333], [3.928, 0.026, 20.203], [3.915, 1.45, 22.181], [5.921, 2.769, 22.201], [5.915, 4.125, 20.222], [3.925, 5.484, 16.322], [3.937, 6.937, 18.27], [5.921, 8.282, 18.277], [5.916, 9.687, 16.333], [3.895, 5.513, 20.235], [3.914, 6.969, 22.183], [5.893, 8.309, 22.174], [5.917, 9.687, 20.223], [0.02, 0.023, 24.114], [7.819, 1.366, 26.061], [1.944, 2.768, 26.069], [1.922, 4.152, 24.105], [7.829, 0.049, 28.022], [0.002, 1.393, 29.971], [1.913, 2.797, 29.965], [1.921, 4.154, 28.033], [7.83, 5.512, 24.142], [7.819, 6.884, 26.062], [1.914, 8.309, 26.039], [1.922, 9.716, 24.103], [0.02, 5.538, 27.996], [0.003, 6.912, 29.972], [1.942, 8.337, 29.992], [1.923, 9.719, 28.035], [3.896, 11.079, 24.142], [3.935, 1.417, 26.059], [5.892, 2.74, 26.039], [5.915, 4.125, 24.124], [3.928, 0.026, 27.994], [3.915, 1.45, 29.972], [5.921, 2.769, 29.992], [5.915, 4.125, 28.013], [3.925, 5.484, 24.113], [3.937, 6.937, 26.061], [5.921, 8.282, 26.068], [5.916, 9.687, 24.124], [3.895, 5.513, 28.026], [3.914, 6.969, 29.974], [5.893, 8.309, 29.965], [5.917, 9.687, 28.014]]}, "superlattice_after_relaxing": {"cell_A": [[7.836, 0.0, 0.0], [0.0, 11.082, 0.0], [0.0, 0.0, 30.938]], "symbols": ["Si", "Si", "Si", "Si", "Si", "Si", "Si", "Si", "Si", "Si", "Si", "Si", "Si", "Si", "Si", "Si", "Si", "Si", "Si", "Si", "Si", "Si", "Si", "Si", "Si", "Si", "Si", "Si", "Si", "Sn", "Si", "Si", "Si", "Si", "Si", "Si", "Si", "Si", "Si", "Si", "Si", "Si", "Si", "Si", "Si", "Si", "Si", "Si", "Si", "Si", "Si", "Si", "Si", "Si", "Si", "Si", "Si", "Si", "Si", "Si", "Si", "Sn", "Si", "Si", "Si", "Si", "Ge", "Si", "Si", "Si", "Si", "Si", "Si", "Si", "Ge", "Si", "Si", "Ge", "Si", "Ge", "Ge", "Si", "Si", "Si", "Ge", "Ge", "Si", "Ge", "Ge", "Ge", "Si", "Ge", "Ge", "Ge", "Si", "Ge", "Si", "Si", "Ge", "Si", "Si", "Si", "Si", "Si", "Si", "Si", "Ge", "Si", "Si", "Ge", "Si", "Ge", "Ge", "Si", "Si", "Si", "Ge", "Ge", "Si", "Ge", "Ge", "Ge", "Si", "Ge", "Ge", "Ge", "Si", "Ge"], "positions_A": [[0.003, -0.021, 0.951], [-0.0, 1.394, 2.835], [1.95, 2.741, 2.858], [1.956, 4.165, 0.971], [0.0, 0.037, 4.756], [0.0, 1.397, 6.706], [1.959, 2.764, 6.709], [1.939, 4.129, 4.767], [0.002, 5.52, 1.001], [-0.0, 6.937, 2.892], [1.958, 8.298, 2.892], [1.957, 9.701, 0.984], [-0.0, 5.534, 4.797], [0.0, 6.939, 6.715], [1.84, 8.407, 6.71], [1.936, 9.74, 4.777], [3.915, 11.056, 1.0], [3.918, 1.387, 2.893], [5.886, 2.743, 2.861], [5.881, 4.17, 0.976], [3.918, 11.079, 4.807], [3.918, 1.395, 6.718], [5.877, 2.764, 6.712], [5.898, 4.128, 4.771], [3.916, 5.522, 0.967], [3.918, 6.926, 2.85], [5.878, 8.301, 2.887], [5.879, 9.705, 0.976], [3.919, 5.423, 4.651], [3.918, 6.941, 6.683], [5.996, 8.406, 6.707], [5.901, 9.74, 4.774], [-0.0, 0.023, 8.647], [-0.0, 1.398, 10.548], [1.942, 2.738, 10.544], [1.942, 4.138, 8.645], [0.003, 0.019, 12.446], [0.003, 1.396, 14.384], [1.952, 2.769, 14.375], [1.941, 4.139, 12.44], [0.0, 5.539, 8.636], [0.0, 6.938, 10.547], [1.959, 8.302, 10.545], [1.94, 9.733, 8.649], [0.003, 5.537, 12.457], [0.001, 6.927, 14.383], [1.83, 8.408, 14.386], [1.939, 9.73, 12.443], [3.919, 11.077, 8.629], [3.919, 1.389, 10.544], [5.894, 2.741, 10.549], [5.895, 4.138, 8.647], [3.917, 11.077, 12.461], [3.917, 1.418, 14.353], [5.886, 2.76, 14.375], [5.896, 4.144, 12.447], [3.919, 5.44, 8.725], [3.919, 6.923, 10.539], [5.878, 8.304, 10.542], [5.897, 9.732, 8.645], [3.915, 5.441, 12.354], [3.914, 6.955, 14.383], [6.004, 8.386, 14.358], [5.899, 9.734, 12.439], [0.019, 0.069, 16.353], [7.818, 1.365, 18.313], [1.932, 2.763, 18.297], [1.91, 4.122, 16.32], [7.829, 0.034, 20.253], [0.002, 1.389, 22.192], [1.912, 2.796, 22.182], [1.921, 4.158, 20.254], [7.829, 5.527, 16.311], [7.82, 6.878, 18.256], [1.913, 8.313, 18.233], [1.902, 9.749, 16.309], [0.02, 5.542, 20.203], [0.003, 6.911, 22.185], [1.942, 8.336, 22.212], [1.924, 9.708, 20.246], [3.899, 11.1, 16.307], [3.935, 1.42, 18.252], [5.903, 2.734, 18.264], [5.932, 4.089, 16.333], [3.927, 0.024, 20.193], [3.914, 1.446, 22.181], [5.921, 2.768, 22.206], [5.912, 4.131, 20.229], [3.929, 5.398, 16.427], [3.937, 6.935, 18.3], [5.924, 8.282, 18.27], [5.936, 9.715, 16.339], [3.893, 5.523, 20.269], [3.913, 6.968, 22.216], [5.891, 8.307, 22.187], [5.914, 9.677, 20.228], [0.021, 0.023, 24.126], [7.819, 1.363, 26.07], [1.941, 2.768, 26.082], [1.921, 4.148, 24.116], [7.826, 0.054, 28.032], [-0.0, 1.391, 29.984], [1.921, 2.791, 29.986], [1.921, 4.148, 28.052], [7.829, 5.509, 24.147], [7.819, 6.876, 26.072], [1.911, 8.308, 26.052], [1.919, 9.715, 24.113], [0.018, 5.538, 28.013], [0.002, 6.924, 29.985], [1.952, 8.335, 30.006], [1.921, 9.72, 28.05], [3.895, 11.079, 24.151], [3.935, 1.418, 26.072], [5.894, 2.738, 26.047], [5.916, 4.121, 24.132], [3.929, 0.026, 28.011], [3.916, 1.422, 30.017], [5.912, 2.771, 30.014], [5.915, 4.115, 28.024], [3.925, 5.479, 24.137], [3.937, 6.935, 26.082], [5.924, 8.279, 26.085], [5.917, 9.686, 24.138], [3.898, 5.507, 28.042], [3.916, 6.954, 29.996], [5.885, 8.327, 30.005], [5.918, 9.684, 28.033]]}, "run_times": ["r²SCAN+rVV10 relaxation of a strained layer in VASP, 2 runs (32 atoms): 1,338 to 1,738 s each on 16 vCPUs (AMD EPYC).", "r²SCAN and HSE06 levels of a strained layer in VASP, 2 runs (32 atoms): 478 to 1,469 s each on 16 vCPUs (AMD EPYC).", "r²SCAN levels of a strained layer, without and with spin–orbit coupling, in VASP, 2 runs (32 atoms): 365 to 830 s each on 16 vCPUs (AMD EPYC).", "r²SCAN relaxation of the superlattice in VASP (128 atoms): 5,585 s on 60 vCPUs (AMD EPYC)."]}